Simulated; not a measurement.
{"formula": "Pd3(AsO4)2", "space_group": "P-1", "property": "refractive index and optical absorption", "method": {"name": "r²SCAN by independent particles, moved to HSE06's gap, without excitons, local fields, phonons or spin–orbit coupling", "program": "dft", "known_error": "In our tests on 54 crystals with direct gaps over 1.2 eV, it missed the refractive index measured below the gap by 3% on average, while Abbe numbers were about a quarter too high, and absorption near the edge was often only half the measured."}, "notes": ["If this gap lies between the filled and the empty d levels of Pd, excitations within that shell can absorb light far below it.", "The onsets share the error of HSE06's gap. We have no test on such crystals, and in our tests on nine compounds of Pd, Pt or Ir without moments, none an oxide, fluoride or chloride, HSE06 missed the measured gap by 0.3 eV on average, either way.", "Coordinates of k are in the reciprocal axes of the conventional cell."], "caution": "Some of these results are doubtful; see the notes after them.", "structure": {"cell": {"a": 5.269, "b": 6.293, "c": 6.382, "alpha": 75.84, "beta": 88.47, "gamma": 64.9}, "sites": [["Pd", "1a", 0, 0, 0], ["Pd", "2i", 0.253, 0.182, 0.3327], ["As", "2i", 0.3353, 0.3143, 0.7938], ["O", "2i", 0.1392, 0.5908, 0.6369], ["O", "2i", 0.1648, 0.2322, 0.0152], ["O", "2i", 0.3542, 0.7026, 0.1326], ["O", "2i", 0.3597, 0.0973, 0.6572]], "relaxed_in": "r²SCAN", "starting_structure": "a calculated one from the Open Quantum Materials Database"}, "values": {"refractive_index_at_long_wavelengths": 2.09, "electronic_permittivity": 4.38, "refractive_index_at_589_nm": 2.21, "refractive_index_at_589_nm_by_polarisation": {"at 40° from b": 2.03, "at 20° from c": 2.19, "at 47° from a": 2.41}, "birefringence_at_long_wavelengths": 0.31, "birefringence_at_589_nm": 0.386, "abbe_number": null, "onset_of_direct_absorption_at_1_per_μm_eV": 2.61, "onset_above_band_gap_eV": 0.06, "onset_of_direct_absorption_at_10_per_μm_eV": 3.36, "direct_absorption_at_589_nm_per_μm": 0, "efficiency_of_an_ideal_solar_cell_0.5_μm_thick_by_direct_absorption_percent": 10.3}, "ground_state": {"method": "r²SCAN", "program": "dft", "energy_above_hull_meV_per_atom": 72, "magnetic_order": "none"}, "notes_on_the_results": {"notes": ["Every transition is moved up by 1.57 eV, which makes the least direct gap 2.56 eV, as in HSE06. That is also its band gap.", "The transition across r²SCAN's least direct gap, at the zone-boundary point k = (0.5, 0.5, 0), is forbidden or nearly so: its Kane energy 2|p|²/m is under 0.01 eV. No transition at that point up to 3.0 eV higher has a mean Kane energy of 1 eV.", "Some polarisation reaches 1 per μm at 2.59 eV, and at 2.97 eV all of them do, a spread of 0.38 eV. The first polarisation lies at 39° from c and the last at 21° from b, 82° apart.", "Up to 10 eV, the mean ε₂, smoothed by 0.1 eV, has peaks of 3.1 at 4.2 eV, 4.2 at 6.4 eV and 3.9 at 8.4 eV.", "The mean index rises by 0.1816 from 656 to 486 nm, for an Abbe number of 6.7, which doesn't count, since the crystal absorbs at or near those wavelengths.", "Sunlight (AM1.5G) offers 5.6 mA/cm² above the band gap of 2.56 eV, of which a film 500 nm thick on a mirror, with no reflection at its front, absorbs 5.0. With only the radiative loss of a perfect absorber with that gap, a film's efficiency would be 10.3%. That is as uncertain as the absorption near the edge.", "The shift exceeds the gap that it corrects, so the strength of the absorption near the edge is uncertain.", "The remaining notes are on the crystal's structure and ground state.", "In our tests on compounds of Rh, Ir, Pd, Pt or Au with oxygen or a halogen, so narrow a gap in r²SCAN was typically 45 to 65% narrower than HSE06's, which may itself be too wide."]}, "run_times": {"this_property": ["HSE06 single point with band energies (13 atoms, 100 k-points, bands at 7 k-points): 31 s on 16 vCPUs (AMD EPYC).", "r²SCAN single point with independent-particle optics (13 atoms, 210 k-points, 121 bands, k·p interpolation between the k-points): 35 s on 16 vCPUs (AMD EPYC).", "r²SCAN single point with independent-particle optics (13 atoms, 210 k-points, 1 k-point for the optics, 33 empty bands): 18 s on 16 vCPUs (AMD EPYC).", "Together these used 22 vCPU-minutes."]}}